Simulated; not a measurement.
{"formula": "PrCuS2", "space_group": "P2_1/c", "property": "dielectric response", "method": {"name": "r²SCAN perturbation theory, at 0 K", "program": "our DFT code", "known_error": "In our tests against measurements, in r²SCAN, electronic permittivities over 5, in transition metals' compounds, were typically 16% too high (12 crystals), and static ones under 20 in those compounds were 13% off (10, mostly measured at room temperature), but no tested crystal had 4f in the core without being an oxide."}, "notes": ["In our tests on crystals that have gaps under 1.5 eV and no Pb or Bi, the electronic permittivity was up to 40% off.", "Our six compounds of Cu had electronic permittivities 15 to 38% too high.", "The indices and the reflectance, at normal incidence, hold well below the gap and above the vibrations, and the polarisability is by Clausius and Mossotti's relation. A single permittivity is a mean over directions, and the single index and the reflectance follow from the mean electronic permittivity. The principal indices are listed lowest first, and the birefringence is their spread.", "Tensors have x along a and y in the plane of a and b, and a Born tensor is that of the atom at its site's listed position, with a row for each direction of the field. An element's sites are numbered in the structure's order.", "The listed frequencies are harmonic, at Γ and transverse, with each degenerate set given once. Stability away from Γ wasn't calculated.", "The remaining notes are on the crystal's structure and ground state.", "Pr is calculated as trivalent, with its 4f electrons held in the core, so their moment and levels are left out. Its PAW file is pslibrary's, regenerated with an added f projector that was set by agreement with VASP.", "r²SCAN puts Cu's and Ag's filled d levels too high, so such a compound's gap is typically 0.6 to 1.1 eV too narrow, and can close."], "caution": "Some of these results are doubtful; see the notes after them.", "structure": {"cell": {"a": 6.564, "b": 7.242, "c": 6.899, "beta": 97.8}, "sites": [["Pr", "4e", 0.1906, 0.052, 0.3013], ["Cu", "4e", 0.4243, 0.66, 0.4468], ["S", "4e", 0.0886, 0.7253, 0.4983], ["S", "4e", 0.4136, 0.1157, 0.725]], "relaxed_in": "r²SCAN", "starting_structure": "a measured one from the Crystallography Open Database"}, "values": {"static_permittivity": 18.2, "electronic_permittivity": 8.58, "ionic_permittivity": 9.63, "refractive_index": 2.93, "principal_refractive_indices": [2.837, 2.961, 2.984], "birefringence": 0.147, "reflectance_below_the_gap": 0.241, "electronic_polarisability_Å3_per_formula_unit": 13.9, "static_permittivity_tensor": [[16.2, 0, 0.8], [0, 19.6, 0], [0.8, 0, 18.8]], "electronic_permittivity_tensor": [[8.1, 0, -0.19], [0, 8.91, 0], [-0.19, 0, 8.72]], "born_charges_e": [{"site": "Pr", "mean": 4.32, "tensor": [[4.25, -0.16, 0.02], [-0.21, 4.75, -0.02], [0.07, 0.29, 3.98]]}, {"site": "Cu", "mean": 0.72, "tensor": [[0.45, 0, 0.02], [0.06, 0.71, 0.24], [0, 0.17, 1.0]]}, {"site": "S1", "mean": -2.56, "tensor": [[-2.41, 0.05, 0.1], [0.02, -2.86, 0.2], [0.02, 0.31, -2.41]]}, {"site": "S2", "mean": -2.48, "tensor": [[-2.29, 0.45, -0.15], [0.68, -2.6, 0], [-0.09, -0.09, -2.56]]}], "infrared_active_frequencies_cm-1": [70, 77, 86, 88, 100, 107, 116, 118, 162, 176, 188, 209, 220, 225, 235, 237, 247, 266, 273, 305, 305], "permittivity_that_each_adds": [0.06, 0.14, 0.61, 0.09, 0.06, 0.06, 0.92, 0.31, 0.73, 1.29, 2.16, 0.32, 1.16, 0.06, 0.65, 0.47, 0.23, 0.01, 0.24, 0.05, 0.02], "other_optical_frequencies_cm-1": [54, 70, 82, 92, 96, 103, 105, 110, 119, 134, 146, 146, 204, 211, 223, 231, 232, 251, 265, 270, 278, 287, 288, 300], "highest_polar_longitudinal_frequency_cm-1": 316}, "ground_state": {"method": "r²SCAN", "program": "our DFT code", "energy_above_hull_meV_per_atom": 0, "magnetic_order_without_4f_moments": "none"}, "notes_on_the_results": {"notes": ["The least direct gap is only 1.36 eV in r²SCAN, whose gaps are usually too narrow, so the electronic permittivity and the figures that grow with it may be too large. In our tests r²SCAN's ε∞ was 7% above measurement in GaAs, but 29% in Cu₂O, whose band edge has d states.", "Of the 9.63 that the ions add to the mean permittivity, 2.16 comes from the vibration at 188 cm⁻¹ (kinetic energy 73% S, 14% Pr and 13% Cu), 1.29 from that at 176 cm⁻¹ (58% S, 31% Pr and 11% Cu) and 1.16 from that at 220 cm⁻¹ (77% S and 15% Cu). The lowest vibration that adds 0.1 or more is at 77 cm⁻¹ (91% Cu), and adds 0.14. The polar vibrations' mean frequency, weighted by what each adds and taken over inverse squares, is 153 cm⁻¹.", "The lowest optical vibration's kinetic energy is 94% Cu, and the highest one's 97% S.", "The structure's symmetry forbids piezoelectricity."]}, "run_times": {"this_property": ["Our DFT code, r²SCAN DFPT Γ-point phonons, permittivity and Born charges with their ground state (16 atoms, 72 k-points, 640-point k-mesh for the field's response in a reduced basis): 15 min on 16 vCPUs (AMD EPYC)."]}}